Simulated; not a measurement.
{"formula": "Sc3NiPd2", "space_group": "P4/mmm", "property": "electric field gradients and quadrupole couplings", "method": {"name": "r²SCAN", "program": "our DFT code", "known_error": "In our tests on 74 crystals, 83 quadrupole couplings of various elements lay typically 10% from the measured ones, and within 25% four times in five, though small ones can be far off."}, "notes": ["The gradients are for atoms at rest. Vzz is the tensor's principal value of largest size. A coupling is the size of eQVzz/h, for the isotope's tabulated quadrupole moment Q (Stone, IAEA, INDC(NDS)-0833, 2021). A site's number counts its element's sites in the structure's order.", "The gradient at Pd is what is left of large parts that cancel. In our repeats of gradients over 0.3 × 10²¹ V/m² that passed our other checks, our DFT code's and VASP's sizes differed by over a quarter at 3 of 36 sites of Pd and 12 of 55 of Pt.", "The gradient at Ni is less sure than the known error says. In our repeats of gradients over 0.3 × 10²¹ V/m² that passed our other checks, our DFT code's and VASP's sizes differed by over a quarter at 17 of 48 sites of Ni and 12 of 44 of Ir, against 4% of all others."], "caution": "Some of these results are doubtful; see the notes after them.", "structure": {"cell": {"a": 3.235, "c": 9.816}, "sites": [["Sc", "1a", 0, 0, 0], ["Sc", "2g", 0, 0, 0.3438], ["Ni", "1d", 0.5, 0.5, 0.5], ["Pd", "2h", 0.5, 0.5, 0.1701]], "relaxed_in": "r²SCAN", "starting_structure": "a calculated one from the Alexandria database"}, "values": {"sites": {"Sc1": {"Vzz_1e21_V_per_m2": -0.23, "asymmetry": 0.0, "Vzz_axis": "along c", "isotope": "45Sc", "quadrupole_coupling_size_MHz": 1.25, "highest_NQR_line_MHz": 0.268}, "Sc2": {"Vzz_1e21_V_per_m2": 0.07, "asymmetry": 0.0, "Vzz_axis": "along c (towards a neighbouring Sc)", "isotope": "45Sc", "quadrupole_coupling_size_MHz": 0.351, "highest_NQR_line_MHz": 0.075}, "Ni": {"Vzz_1e21_V_per_m2": 0.7, "asymmetry": 0.0, "isotope": "61Ni", "quadrupole_coupling_size_MHz": 2.75, "highest_NQR_line_MHz": 1.38}, "Pd": {"Vzz_1e21_V_per_m2": -0.66, "asymmetry": 0.0, "isotope": "105Pd", "quadrupole_coupling_size_MHz": 10.5, "highest_NQR_line_MHz": 3.15}}}, "ground_state": {"method": "r²SCAN", "program": "our DFT code", "energy_above_hull_meV_per_atom": 4, "magnetic_order": "none"}, "notes_on_the_results": {"notes": ["At Sc1, a coarser mesh of k-points changes the gradient by 17%.", "At Sc2, a coarser mesh of k-points changes the gradient by 56%.", "At Ni and Pd, a coarser mesh of k-points may change the gradient by up to a quarter, or by 0.04 × 10²¹ V/m² where it is small."]}, "run_times": {"this_property": ["Our DFT code, r²SCAN single point with electric field gradients (6 atoms, 3,888 k-points): 15 s on 16 vCPUs (AMD EPYC).", "Our DFT code, r²SCAN single point with electric field gradients (6 atoms, 1,800 k-points): 21 s on 4 vCPUs (AMD EPYC).", "Together these used 5.4 vCPU-minutes."]}}